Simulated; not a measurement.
{"fragment": "SiICH3", "formula": "SiCH3I", "face": "ScSi(010)", "about": "Part of a network of reactions for the thermal atomic layer deposition of ScSi on itself. The slab was cut from the crystal at rev-vdW-DF2's lattice (a = 3.975, b = 9.870, c = 3.658 Å), and is 7.6 Å thick, with its lowest 50% of atoms held and Sc and Si outermost. In rev-vdW-DF2 it had the lowest surface energy of 26 endings of 9 low-index faces that aren't polar, each in its smallest cell, at chemical potentials midway between those of the film's equilibria with its two neighbouring solids. In rev-vdW-DF2's tests of this slab with Cl, CO and an adatom, a finer k-mesh than the energies' moved an energy of adsorption by up to 0.01 eV (0.6%), a wider cell (where the site was the same) by 0.007 eV (0.3%), and more held layers by 0.02 eV (1.1%), where the percentages are of those energies' mean size. Its low work function can bring the program's warning of density in the vacuum, but 7.5 Å more vacuum moved the energies of HN(CH₃)₂, CH₃ and Br by at most 0.001 eV (0.1% of their binding).", "method": "Plane-wave PAW DFT. rev-vdW-DF2 made the structures and vibrations, from starts that learned potentials proposed, and r²SCAN+rVV10, optB88-vdW and RPBE are single points on those structures. optB88-vdW is close kin to rev-vdW-DF2, so their agreement shows little, and RPBE has no dispersion, so it binds large fragments too weakly. A star marks what is adsorbed. Each fragment is alone in its cell on a clean face, where a film that grows is crowded and rough. Energies are electronic, with no zero-point energy unless they say so. The slab is Sc32Si32, with its lowest 32 atoms held, in a cell of 1.16 nm² by 25 Å, with a dipole correction. Its k-mesh is 2×2 shifted for structures and 3×3 for energies, which are extrapolated from a Gaussian smearing of 0.2 eV. Each energy had a search for lower electronic states. rev-vdW-DF2's also tested for a magnet, and the other methods have spin only where it found one. Free molecules and solids were relaxed in rev-vdW-DF2 too, in cells and meshes of their own, and each method has one cutoff for them and the slab. Atoms count as bonded within 1.22 times the sum of their covalent radii plus 0.1 Å, and hollows of different stacking aren't told apart. Wavenumbers are with the slab held still, so by the reduced mass the stretch of a bond to one of its atoms is too low, by up to about half where that atom is much the lighter.", "search": "The learned potential PET-MAD relaxed 112 starts, which were made by docking it at random sites. Another learned potential relaxed 144 more starts. DFT relaxed 3 of the proposed structures.", "known_errors": ["Against 9 binding energies of H, O and small molecules on Ru, Rh and Ir, derived from measurements, the mean absolute error was 0.33 eV (29% of the mean size) in rev-vdW-DF2, 0.49 (43%) in r²SCAN+rVV10, 0.33 (29%) in optB88-vdW and 0.29 (25%) in RPBE. In rev-vdW-DF2, all of them were too strong. RPBE's error is mostly that of NH₃ and two alkanes, which it binds too weakly or not at all. In rev-vdW-DF2, 7 differences between them of over 0.2 eV (0.61 on average) were 25% off, and 100% had the right sign. So rev-vdW-DF2 missed our pass mark (0.2 eV and 25%, with differences under 50% off and 85% right in sign). Trends between faces are barely tested. No measured case had a halogen, a precursor or a large ligand, or was on Mo or a compound.", "A random 75 early fragments were searched again, about three times as hard and from another seed. In rev-vdW-DF2 that found a state over 0.1 eV lower (3% of a mean formation energy) in 6 of them, by at most 0.8 eV. The larger ones among them had had about 50 to 65 starts on PET-MAD, where later ones have 112."], "first_starts_that_became_something_else_on_PET-MAD": {"SiCH3* + I*": 112}, "formation_energy_eV": {"reaction": "CH4(g) + SiH4(g) + HI(g) → SiICH3* + 3 H2(g)", "rev-vdW-DF2": -0.15, "r²SCAN+rVV10": -0.11, "optB88-vdW": -0.29, "RPBE": 0.63, "range": "0.92 eV, 312% of their mean size (0.18 eV without RPBE)", "signs": "differ, but only by RPBE's"}, "in_rev-vdW-DF2": {"bonded": "C to 1 Sc; H to 1 Sc (×2); I to 1 Sc", "bonds_to_the_slab_Å": {"C1–Sc(s)": [2.55], "H2–Sc(s)": [2.26], "H4–Sc(s)": [2.27], "I6–Sc(s)": [2.92]}, "own_bonds_Å": {"C1–H2": 1.12, "C1–H3": 1.1, "C1–H4": 1.12, "C1–Si5": 1.95, "Si5–I6": 2.72}, "bader_charge_e": -0.66, "bader_charges_e": {"C1": -0.76, "H2": -0.02, "H3": 0.01, "H4": -0.02, "Si5": 0.72, "I6": -0.58}, "work_function_eV": {"clean": 2.93, "with_it": 3.81}, "d_band_centre_of_the_bonded_atoms_when_clean_eV": 1.38, "moment_of_the_cell_μB": 0.78, "largest_move_of_a_slab_atom_Å": 0.11, "wavenumbers_cm-1": "11 21 34 83 134 158 174 224 230 570 744 882 1099 1351 1393 2715 2803 2969", "structure_Å": "C1 0.00 0.00 2.60; H2 -0.86 0.42 2.03; H3 0.72 0.80 2.83; H4 0.51 -0.83 2.05; Si5 -0.71 -0.73 4.26; I6 -2.30 -2.55 3.02; Sc(s) 0.28 0.28 0.08; Sc(s) -2.20 -2.42 0.10"}, "doubts": ["Some of these results are doubtful; see the notes after them."], "notes_on_the_results": {"doubts": ["In DFT 2 of its 3 starts didn't stay whole, and the lowest of those became SiCH3* + I*, so this minimum may be a high and short-lived one, whose energy is no guide to how strongly the face binds it."]}, "run_times": ["a search for a fragment's poses with the learned potential PET-MAD (70 atoms): 244 s on 16 vCPUs (Intel Xeon).", "relaxations with a learned potential, and not DFT (70 atoms): 20 s on one shared H100.", "rev-vdW-DF2 relaxation of a slab, 5 runs (64 to 70 atoms): 66 to 267 s each on 16 vCPUs (AMD EPYC, Intel Xeon).", "rev-vdW-DF2 single point on a slab, with a search for lower electronic states, 4 runs (64 to 70 atoms): 26 to 766 s each on 16 vCPUs (AMD EPYC, Intel Xeon).", "r²SCAN+rVV10 single point on a slab, with a search for lower electronic states, 2 runs (64 to 70 atoms): 99 to 332 s each on 16 vCPUs (AMD EPYC).", "optB88-vdW single point on a slab, with a search for lower electronic states, 2 runs (64 to 70 atoms): 34 to 258 s each on 16 vCPUs (AMD EPYC, Intel Xeon).", "RPBE single point on a slab, with a search for lower electronic states, 2 runs (64 to 70 atoms): 48 to 315 s each on 16 vCPUs (Intel Xeon).", "rev-vdW-DF2 force constants of an adsorbate by finite differences in the DFT code (70 atoms): 2,006 s on 16 vCPUs (Intel Xeon)."]}